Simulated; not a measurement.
{"formula": "Sc7Cl12", "space_group": "R3", "property": "a calculation that gave no result", "of": {"calculation": "a fit to the energies of spin orders", "settings": {"transition": "Néel"}}, "method": {"name": "a fit to the energies of spin orders, for the crystal as relaxed in r²SCAN", "program": "The DFT code for the ground state"}, "notes": ["Those differ slightly, which adds to the error of any difference between the runs, and can by itself fail a check.", "The remaining notes are on the crystal's structure and ground state.", "r²SCAN can choose the wrong magnetic order, or give one to a crystal that really has none."], "caution": "The crystal's structure or ground state is in some doubt; see the notes after the results.", "structure": {"cell": {"a": 13.04, "c": 8.891}, "sites": [["Sc", "3a", 0, 0, 0], ["Sc", "9b", 0.0429, 0.8837, 0.3288], ["Sc", "9b", 0.1636, 0.0444, 0.6254], ["Cl", "9b", 0.0234, 0.439, 0.139], ["Cl", "9b", 0.0482, 0.875, 0.8163], ["Cl", "9b", 0.1032, 0.7466, 0.1521], ["Cl", "9b", 0.1861, 0.0519, 0.1449]], "relaxed_in": "r²SCAN", "starting_structure": "a calculated one from the Materials Project"}, "ground_state": {"method": "r²SCAN", "program": "dft", "energy_above_hull_meV_per_atom": 22, "magnetic_order": "antiferromagnetic"}, "notes_on_the_results": {"notes": ["The calculation in r²SCAN gave no ordering temperature. The couplings were to be fitted to the energies of collinear orders. 11 runs were made, in cells of up to 38 atoms, of which 9 are left out, for moments that changed their sizes or directions. The k-meshes have 27 points. That leaves too few to fix the couplings, so there are no values. Spins that turn over or change size with their order don't follow a Heisenberg model.", "The remaining notes are on the crystal's structure and ground state.", "The crystal's relaxation began in space group R-3 with 19 atoms in the primitive cell, and didn't keep that symmetry.", "Without a U, the gap in r²SCAN of a compound with moments on an open d shell can be several times too narrow."]}, "run_times": {"this_calculation": ["r²SCAN single point, 4 runs (38 atoms, 3×3×3 k-mesh, spin-polarised): 15 to 27 s each on 16 vCPUs (AMD EPYC), summing to 92 s.", "r²SCAN single point, 10 runs (38 atoms, 3×3×3 k-mesh, spin-polarised): 45 s to 7.5 min each on 16 vCPUs (AMD EPYC), summing to 32 min.", "Together these used 9.0 vCPU-hours."]}}